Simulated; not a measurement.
{"formula": "Ba4FeRuO8", "space_group": "Cmmm", "property": "refractive index and optical absorption", "method": {"name": "r²SCAN+U by independent particles, moved to HSE06's gap, without excitons, local fields, phonons or spin–orbit coupling", "program": "dft", "known_error": "We have no test on magnets, and in our tests on 54 other crystals with direct gaps over 1.2 eV, it missed the refractive index measured below the gap by 3% on average."}, "notes": ["In a magnet one shift for all transitions is crude, and those within an ion's own shell, which colour many such crystals, are missing. Its magnetic order, with its orbitals, has less symmetry than the given structure, and so adds to any difference between polarisations. Domains, or warmth, would average that part out.", "The onsets share the error of HSE06's gap. In our tests on 44 magnetic insulators of 3d metals, HSE06 missed the measured gap, mostly an edge of absorption, by 0.7 eV on average, and was usually too wide.", "The remaining notes are on the crystal's structure and ground state.", "r²SCAN+U can choose the wrong magnetic order, or give one to a crystal that really has none."], "caution": "Some of these results are doubtful; see the notes after them.", "structure": {"cell": {"a": 5.717, "b": 13.232, "c": 5.722}, "sites": [["Ba", "4i", 0, 0.3552, 0], ["Ba", "4j", 0, 0.1434, 0.5], ["Fe", "2a", 0, 0, 0], ["Ru", "2c", 0.5, 0, 0.5], ["O", "4i", 0, 0.1508, 0], ["O", "4j", 0, 0.3494, 0.5], ["O", "8o", 0.2566, 0, 0.258]], "relaxed_in": "r²SCAN+U (U = 2.5 eV on Fe)", "starting_structure": "a guess, made by putting other elements into another crystal's structure, and relaxing or resizing it with learned potentials"}, "values": {"refractive_index_at_long_wavelengths": 2.28, "electronic_permittivity": 5.19, "refractive_index_at_589_nm": 2.49, "refractive_index_at_589_nm_by_polarisation": {"along a": 2.55, "along b": 2.44, "along c": 2.47}, "birefringence_at_long_wavelengths": 0.033, "birefringence_at_589_nm": 0.102, "abbe_number": null, "onset_of_direct_absorption_at_1_per_μm_eV": 2.22, "onset_above_band_gap_eV": 0.04, "onset_of_direct_absorption_at_10_per_μm_eV": 2.66, "direct_absorption_at_589_nm_per_μm": 0, "efficiency_of_an_ideal_solar_cell_0.5_μm_thick_by_direct_absorption_percent": 15.8}, "ground_state": {"method": "r²SCAN+U", "program": "dft", "energy_above_hull_meV_per_atom": 0, "magnetic_order": "antiferromagnetic"}, "notes_on_the_results": {"notes": ["Every transition is moved up by 0.91 eV, which makes the least direct gap 2.20 eV, as in HSE06. That is also its band gap, to within 0.02 eV.", "The transition across r²SCAN+U's least direct gap is weak: its Kane energy 2|p|²/m is 0.04 eV, as a mean over polarisations (0.09 along a, 0.03 along b and 0.00 along c). That is summed over the 2 transitions within about 0.03 eV of the lowest. The first transition at that point whose mean Kane energy is 1 eV or more lies 2.50 eV higher.", "Some polarisation reaches 1 per μm at 2.20 eV, and at 2.30 eV all of them do, a spread of 0.09 eV. By axis, it is first reached at 2.20 eV along a, 2.21 eV along b and 2.30 eV along c.", "Up to 9 eV, the mean ε₂, smoothed, has peaks of 1.3 at 2.7 eV, 5.2 at 4.2 eV and 4.6 at 7.3 eV.", "The mean index rises by 0.3358 from 656 to 486 nm, for an Abbe number of 4.4, which doesn't count, since the crystal absorbs at or near those wavelengths.", "Sunlight (AM1.5G) offers 10.9 mA/cm² above the band gap of 2.18 eV, of which a film 500 nm thick on a mirror, with no reflection at its front, absorbs 9.1. With only the radiative loss of a perfect absorber with that gap, a film's efficiency would be 15.8%.", "The order of its spins splits polarisations that the given structure makes alike, so the spread of the onsets is unsure, and the birefringence may owe something to that order.", "HSE06 can hold up moments and open a false gap in a compound of a 4d or 5d metal that is really a metal, as many ruthenates and molybdates are.", "The remaining notes are on the crystal's structure and ground state.", "In its magnetic order, a distortion shifts atoms by up to 0.03 Å, which is averaged out in the structure that is given.", "The crystal has moments on Ru, which has no U, and in our tests on such compounds the gap in r²SCAN+U was typically a third of HSE06's.", "The ground state leaves out spin–orbit coupling, which is strong on Ru, and can change or remove the moments, and with them the order and any gap."]}, "run_times": {"this_property": ["HSE06 single point with band energies (28 atoms, 18 k-points, bands at 8 k-points, spin-polarised): 2.9 min on 16 vCPUs (AMD EPYC).", "r²SCAN+U single point with independent-particle optics, 2 runs (28 atoms, 120 k-points, spin-polarised): 2.7 min (1 k-point for the optics, 97 empty bands) and 68 min (150 empty bands) on 16 vCPUs (AMD EPYC).", "Together these used 20 vCPU-hours."]}}